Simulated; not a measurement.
{"formula": "K2TlZn2F7", "space_group": "I4/mmm", "property": "electric field gradients and quadrupole couplings", "method": {"name": "r²SCAN", "program": "dft", "known_error": "In our tests on 74 crystals, 83 quadrupole couplings of various elements lay typically 10% from the measured ones, and within 25% four times in five, though small ones can be far off."}, "notes": ["The gradients are for atoms at rest. Vzz is the tensor's principal value of largest size. A coupling is the size of eQVzz/h, for the isotope's tabulated quadrupole moment Q (Stone, IAEA, INDC(NDS)-0833, 2021). A site's number counts its element's sites in the structure's order.", "Spin–orbit coupling is left out, which can move the gradients at and beside Tl. In our tests it moved some heavy elements' by next to nothing, and Bi's in Bi₂Se₃ by over half.", "We haven't compared a gradient at Tl with measurement, so the known error doesn't cover it.", "The remaining notes are on the crystal's structure and ground state.", "Without spin–orbit coupling, the gap in r²SCAN of a halide of Tl or Pb is typically about 10% too narrow."], "values": {"sites": {"K": {"Vzz_1e21_V_per_m2": -1.07, "asymmetry": 0.0, "isotope": "39K", "quadrupole_coupling_size_MHz": 1.56, "highest_NQR_line_MHz": 0.779}, "Tl": {"Vzz_1e21_V_per_m2": 1.22, "asymmetry": 0.0}, "Zn": {"Vzz_1e21_V_per_m2": -1.05, "asymmetry": 0.0, "Vzz_axis": "along c (towards a neighbouring F)", "isotope": "67Zn", "quadrupole_coupling_size_MHz": 3.09, "highest_NQR_line_MHz": 0.926}, "F1": {"Vzz_1e21_V_per_m2": 8.93, "asymmetry": 0.0}, "F2": {"Vzz_1e21_V_per_m2": 5.16, "asymmetry": 0.0}, "F3": {"Vzz_1e21_V_per_m2": 9.03, "asymmetry": 0.03}}}, "structure": {"cell": {"a": 4.084, "c": 21.274}, "sites": [["K", "4e", 0, 0, 0.1854], ["Tl", "2a", 0, 0, 0], ["Zn", "4e", 0, 0, 0.4022], ["F", "2b", 0, 0, 0.5], ["F", "4e", 0, 0, 0.3081], ["F", "8g", 0, 0.5, 0.0984]], "relaxed_in": "r²SCAN", "starting_structure": "a calculated one from the Alexandria database"}, "ground_state": {"method": "r²SCAN", "program": "dft", "energy_above_hull_meV_per_atom": 22, "magnetic_order": "none"}, "run_times": {"this_property": ["r²SCAN single point with electric field gradients (12 atoms, 243 k-points): 11 s on 4 vCPUs (Intel Xeon)."]}}